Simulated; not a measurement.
{"formula": "Rh4Zn2GaGe", "space_group": "P4/mmm", "property": "relaxed structure and formation energy", "method": {"name": "r²SCAN", "program": "dft", "known_error": "On alloys and other crystals with few anions or none in our tests, it missed measured formation enthalpies by 0.05 eV per atom and volumes by 1.5% on average. Its competing phases and elements may have used any of our builds. Put on one zero, their energies agreed within 0.13 meV per atom in nine of ten, but about one magnetic run in fifty ended in another state."}, "notes": ["A learned potential took the relaxation's first steps, and DFT finished it. No distortion of lower symmetry was looked for, except any that an order of spins or orbitals brings, so the crystal may be unstable against one.", "The hull is built from a list of measured and predicted phases of these elements, in the same method. Most of those were relaxed by a learned potential and then loosely by DFT, which in a few left the potential's cell as it was.", "In our tests the cohesive energies of 22 transition metals missed by 0.4 eV per atom on average, and a compound carries its elements' errors in proportion.", "The states at the Fermi level are averaged over about 0.1 eV.", "A label such as Zn1 counts that element's sites, in the structure's order.", "Our list of phases has no other structure of this formula, so none was compared."], "values": {"formation_energy_eV_per_atom": -0.627, "energy_above_hull_meV_per_atom": 1, "cohesive_energy_eV_per_atom": 4.55, "band_gap_eV": 0.0, "states_at_fermi_level_per_eV_per_atom": 0.17, "unenhanced_sommerfeld_coefficient_mJ_per_K2_per_mol_of_atoms": 0.4, "density_g_per_cm3": 10.64, "volume_Å3_per_atom": 13.35, "magnetic_order": "none", "dimensions_of_bonding": 3, "is_polar": false, "nearest_neighbours_Å": {"Rh–Ge": 2.58, "Rh–Zn": 2.58, "Rh–Ga": 2.6}, "neighbours": {"Rh": "4 Zn (2 at 2.58 and 2 at 2.60 Å), 2 Ge at 2.58 Å, 2 Ga at 2.60 Å and 6 Rh (1 at 2.95, 4 at 2.99 and 1 at 3.03 Å)", "Zn1": "8 Rh at 2.58 Å, 2 Ga at 2.99 Å and 4 Ge at 2.99 Å", "Zn2": "8 Rh at 2.60 Å, 2 Ge at 2.99 Å and 4 Ga at 2.99 Å", "Ga": "8 Rh at 2.60 Å and 6 Zn at 2.99 Å", "Ge": "8 Rh at 2.58 Å and 6 Zn at 2.99 Å"}, "lowest_mixture_of_other_formulas": [{"formula": "Rh3Zn2Ge", "space_group": "P-3m1", "share_of_atoms": 0.562, "formation_energy_eV_per_atom": -0.575, "structure_is_by_analogy": true}, {"formula": "Rh3ZnGa2", "space_group": "P-3m1", "share_of_atoms": 0.375, "formation_energy_eV_per_atom": -0.719, "structure_is_by_analogy": true}, {"formula": "RhGe", "space_group": "Pnma", "share_of_atoms": 0.062, "formation_energy_eV_per_atom": -0.558, "structure_is_from": "the Materials Project"}], "energy_above_that_mixture_meV_per_atom": 1}, "structure": {"cell": {"a": 4.228, "c": 5.976}, "sites": [["Rh", "4i", 0, 0.5, 0.2466], ["Zn", "1a", 0, 0, 0], ["Zn", "1d", 0.5, 0.5, 0.5], ["Ga", "1b", 0, 0, 0.5], ["Ge", "1c", 0.5, 0.5, 0]], "relaxed_in": "r²SCAN", "before_relaxation": {"source": "a calculated one from the Open Quantum Materials Database", "space_group": "P4/mmm", "cell": {"a": 4.275, "c": 6.041}, "sites": [["Rh", "4i", 0, 0.5, 0.2466], ["Zn", "1a", 0, 0, 0], ["Zn", "1d", 0.5, 0.5, 0.5], ["Ga", "1b", 0, 0, 0.5], ["Ge", "1c", 0.5, 0.5, 0]]}}, "notes_on_the_results": {"notes": ["The formation energy is relative to fcc Rh, hcp Zn, α-Ga and diamond Ge.", "The relaxed crystal is itself among the listed phases, one from OQMD.", "No lower state came from starting with parallel spins."]}, "run_times": {"relaxation_and_ground_state": ["The learned potential PET-MAD, first guess at the structure, which DFT may not use (8 atoms): 10 s on 4 vCPUs (AMD EPYC).", "r²SCAN single point, 5 runs (8 atoms): from 6 s (294 k-points, light settings) to 12 s (294 k-points, spin-polarised, light settings) on 4 vCPUs (AMD EPYC), summing to 46 s.", "r²SCAN relaxation (8 atoms, 392 k-points, 5 steps): 14 s on 4 vCPUs (AMD EPYC).", "r²SCAN single point with band energies (8 atoms, 392 k-points, bands at 207 k-points): 15 s on 4 vCPUs (AMD EPYC).", "Together these used 5.7 vCPU-minutes."]}}